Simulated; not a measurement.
{"film": "Al3Sc", "face": "Al₃Sc(111)", "precursor": "ScCl3", "co_reactants": ["Al(CH3)2Cl", "H2"], "about": "A calculated cycle of thermal atomic layer deposition (ALD), in growth on one face of the film itself, so it says nothing of nucleation on another material. Its values are calculated, and use a measurement only where they say so. The precursor and the process may never have been tried, and volatility wasn't calculated. * marks an adsorbed species, (g) a gas and (s) a solid. Formulas show which atoms are joined, and no multiple bonds.", "caveat": "In rev-vdW-DF2's tests of this slab with Cl, CO and an adatom, a finer k-mesh than the energies' moved an energy of adsorption by up to 0.03 eV (2.3%), a wider cell (where the site was the same) by 0.04 eV (2.8%), and more held layers by 0.11 eV (7.6%), where the percentages are of those energies' mean size.", "series": ["Thermal ALD on Al₃Sc(111) with Al(CH3)2Cl and then H2, in which the metal's precursor changes", "Thermal ALD on Al₃Sc(111) from ScCl3, in which the co-reactant changes", "Thermal ALD from ScCl3 and Al(CH3)2Cl and then H2, in which the film or its face changes"], "conditions": "ScCl3 at 10 Pa for 2 s, then Al(CH3)2Cl at 100 Pa for 10 s, then H2 at 100 Pa for 10 s, each followed by 5 s in vacuum. Single ScCl3 units are in equilibrium with larger molecules, which are taken to land as such units with no barrier. Single Al(CH3)2Cl units are in equilibrium with larger molecules, which are taken to land as such units with no barrier.", "method": {"slab": "The slab was cut from the crystal at rev-vdW-DF2's lattice (a = 4.094 Å), and is 7.3 Å thick, with its lowest 50% of atoms held and Al and Sc outermost. In rev-vdW-DF2 it had the lowest surface energy of 9 endings of 5 low-index faces that aren't polar, each in its smallest cell, at chemical potentials midway between those of the film's equilibria with its two neighbouring solids.", "dft": "Plane-wave PAW DFT in our DFT code. Each adsorbed fragment and each step was calculated alone on a slab about 11 to 14 Å wide. Learned potentials proposed poses and paths, and rev-vdW-DF2 gave the structures and the adsorbates' harmonic vibrations. r²SCAN+rVV10, optB88-vdW and RPBE are single points on those. optB88-vdW is close kin to rev-vdW-DF2, so their agreement shows little. RPBE has no dispersion, and can leave a molecule unbound on those structures, which acts as a false barrier to its landing, so its kinetics means little for bulky precursors.", "network": "The steps were listed by rule: the loss of each ligand, the scissions of small fragments, chosen transfers of H and of ligands, and the ways to volatile products. A step outside that list may be faster. A metal complex or silane that any of our cycles doses is taken only in the pose in which it lands, even where a step makes it on the face. Some have a form that is lower by 0.2 to about 2 eV, so such a step can be far too slow. No step here joins C* to C2*, which can matter. The co-reactant by itself runs on all this cycle's steps, which depend on the precursor's ligands, so its own deposit, and whether growth counts as self-limited, can differ greatly between cycles on one face.", "rates": "Harmonic transition-state theory, on the adsorbates' own modes less a saddle's lowest, with those under 50 cm⁻¹ raised to that, and ideal gases with their full entropy. There's no tunnelling, and equivalent paths count once. Diffusion and a molecule's landing in its adsorbed state are assumed to have no barrier. An atom joins or leaves a solid, with no barrier, as a bare adatom. On a flat face a lone one usually lies well above the solid, so the last ligand may leave more easily at a real step or island. A metal atom can also do so with one of the face's O, as at a kink, and in a further run with one halogen. Either can give etching, which may or may not be real. Where DFT's layers of a compound film's own elements, or of Al or Zn, gather into islands, atoms also pass straight between those and the solids, which can speed etching as well as growth, though a step's values are a lone adatom's. Other atoms first have to leave theirs.", "simulation": "Our own mean-field rate equations, with 15 sites a nm² and nothing fitted to measurements, ran from the clean face for up to 100 cycles. Residues can go on building up for thousands, so even a growth that isn't marked as still changing may later fall, or stop. By-products never return, one with a metal, Si or B but no C or H leaves no faster than its vapour pressure in that functional allows (where it isn't also a reactant, and the calculated solids and 100 Pa of O2 can make it up; RPBE's is often many powers of ten above the others', and can give false etching), and the face keeps its structure. In a cycle, residues stay on top and block the face, and a solid that their chemical potentials favour is only noted. The precursor was also run by itself, on the steps that all its cycles on this face share, and once more with its metal's carbides, nitrides, oxides and phosphides free to grow and one atomic layer of the film within reach. Any carbon of its own can also become graphite, with no barrier, in a third such run, and in no other. In those three its own O, and its N except on a nitride, are crowded as its other fragments are. No other solid has a surface of its own, so the model can miss the growth of an oxide that ends a real window. The cycles ended sooner only where they repeated exactly, or were very slow to integrate. Any others are marked as still changing if their deposit varied by over 5% plus 0.005 atoms a nm² in the last 30, unless they swing. A swing's mean can depend on the time steps. The metal and each calculated compound of the film's two elements can grow, with no barrier to nucleation or to mixing, though a bare metal atom reaches a compound only through its pure solid, and one atomic layer of the earlier film can react in each cycle, or in the whole of a reactant's run by itself. Many windows rest on that depth. Bare foreign adatoms that are under 1e-20 a site name no solid, unless the face also holds islands of them, or bare carbon chains.", "crowding": "A fragment's binding weakens as in DFT's layers of it, or of one with the same two or more atoms other than H, and steeply beyond the densest, which a small cell can make too sharp for a large ligand. Any other, and NH3, is raised by the layer's spreading pressure times its van der Waals footprint, and if it's volatile by at most its binding. Any attraction in DFT's layers is left out, unless single atoms gather into islands. A gas with a calculated vapour pressure counts as volatile above 1e-4 Pa, a sharp switch that can itself start or stop the growth. Only this cycle's own layers lend their curves, so another cycle on this face may crowd the same fragment differently. A molecule that may lie on top of the layer takes almost no room, so one that evaporates slowly can pile up past a layer. A metal complex's saddle is raised as its reactants are, and any other by the mean of its two sides. There are no hydrogen bonds between unlike species, so NH3 and H2O are hindered too much. In 5678 of our rev-vdW-DF2 calculations of a fragment or a saddle in a layer of another, made after this rule was chosen, the mean rise was 0.52 eV, and 0.80 eV by this rule, whose mean error was 0.50 eV (77% of the rises' mean size). 40% of those layers were of O, CO, Cl or F, and 75% on pure metals. A full layer can jam, since a step's products need their whole size in it, which can give a false lack of growth. Growth can be very sensitive to those sizes: making one residue 7% smaller cut one cycle's a hundredfold, and giving fragments that differ only in H their own sizes, in place of one, moved some onsets by over 200 K, in several functionals alike. The model also assumes that H crowds only H, that bare metal atoms crowd only each other, that a co-reactant's own O, N, halogen, Si, B, Al or Zn species crowd only each other (but for O beside a halide or oxide precursor), and that all the rest crowd each other. In DFT's layers those groups do crowd each other. The assumption stands in for a real layer's defects and for reactions on top of it, so the groups' amounts can add up to more than a real face holds. One further run has a single group."}, "checks_against_measurements": ["This model missed our pass mark against published processes (70% of each outcome right, and temperatures within 50 K, better than guessing their median and 75% in order). So did an earlier version, whose cases guided its changes. It ran at its own doses, on flat faces, and is fitted to no case, but wasn't built blind to any. Growth counted, self-limited or not, at any temperature that the paper tried, unless one foreign solid stayed favoured. The figures are rev-vdW-DF2's. Its new cases are too few for a pass. Of 6 processes that grew the metal, it grew it in 3, but all of those are just old cases with one more dose. In 6 that grew an oxide or a nitride, it grew no metal, but nothing else either. For 7 precursors, its temperatures of decomposition were a mean 219 K from the published ones (42% of the absolute temperature; +162 K with its sign), or 120 K (23%; +40 K) if their carbon can become graphite, against 85 K for guessing their median. Many of the published ones are only upper bounds, and one is disputed. On the old cases, which are no test of the changes, it grew the metal in 19 of the 24 that did (RPBE in 4, and rev-vdW-DF2 in 2 if every adsorbate crowds every other), and wrongly in 3 of the 11 that didn't. It was off by 78 K (16%; +58 K) in 18 lowest reported temperatures of growth, against 47 K for guessing, and by 267 K (50%; +255 K) in 8 of decomposition, or 126 K (24%; +37 K) with graphite, against 86 K. Temperatures outside 50 to 650 °C count as those ends, and without graphite 9 of the 15 precursors didn't decompose below 650 °C. Most of the processes that grew the metal burn the ligands of Ru, Rh or Ir, and none confirms the model's growth from a chloride, or of a silicide or an aluminide.", "Against the tabulated enthalpies of 26 whole reactions of 12 precursors (halides, carbonyls and RuO₄), for each molecule of precursor, the mean absolute error was 1.57 eV (47% of the mean size) in rev-vdW-DF2, 1.59 (47%) in r²SCAN+rVV10, 1.94 (57%) in optB88-vdW and 1.76 (52%) in RPBE. Every one was too far uphill in every method, so the methods' spread doesn't show this error. VASP repeated three of them in all but RPBE, and was a further 0.05 to 0.36 eV uphill (2% to 13% of the error). In rev-vdW-DF2, 93 differences between them of over 0.3 eV (5.1 on average) were 15% off, and 95% had the right sign. So rev-vdW-DF2 missed our pass mark (0.5 eV and 15%). For 3 that burn two precursors' ligands, the mean absolute error was 5.53 eV (8.9% of the mean size) in rev-vdW-DF2, 4.46 (7.1%) in r²SCAN+rVV10, 5.67 (9.1%) in optB88-vdW and 4.88 (7.8%) in RPBE. So rev-vdW-DF2 missed our pass mark (the same).", "Against 15 barriers of small molecules on Ru, Rh, Ir and NiAl, derived from measurements (three are those of functionals that match molecular beams, one of them RPBE), the mean absolute error was 0.41 eV (46% of the mean size) in rev-vdW-DF2, 0.50 (55%) in r²SCAN+rVV10, 0.35 (39%) in optB88-vdW and 0.16 (18%) in RPBE. On average rev-vdW-DF2 put the 7 from the gas 0.56 eV (77%) too low, the 5 splittings on the surface 0.29 eV (31%) too low and the 3 recombinations 0.28 eV (22%) too high. In rev-vdW-DF2, 29 differences between them of over 0.2 eV (0.87 on average) were 58% off, and 86% had the right sign. So rev-vdW-DF2 missed our pass mark (0.2 eV and 25%, with differences under 50% off and 85% right in sign). RPBE met it. Trends between faces are barely tested. No measured case had a halogen, a precursor or a large ligand, or was on Mo or a silicide.", "Against 9 binding energies of H, O and small molecules on Ru, Rh and Ir, derived from measurements, the mean absolute error was 0.33 eV (29% of the mean size) in rev-vdW-DF2, 0.49 (43%) in r²SCAN+rVV10, 0.33 (29%) in optB88-vdW and 0.29 (25%) in RPBE. In rev-vdW-DF2, all of them were too strong. RPBE's error is mostly that of NH₃ and two alkanes, which it binds too weakly or not at all. In rev-vdW-DF2, 7 differences between them of over 0.2 eV (0.61 on average) were 25% off, and 100% had the right sign. So rev-vdW-DF2 missed our pass mark (0.2 eV and 25%, with differences under 50% off and 85% right in sign). Trends between faces are barely tested. No measured case had a halogen, a precursor or a large ligand, or was on Mo or a compound."], "this_network": {"fragments": 46, "steps": {"with a saddle": 64, "with no saddle on their lowest proposed path": 4, "with an estimated top": 5, "dropped, since a fragment of theirs falls apart by itself": 1}, "layers": 11}, "how_steps_are_given": "Each functional's list is the reaction energy and the barrier (electronic, in eV), and log10 of the rate constant per second at 200, 300 and 400 °C. All are for the bare face, and count from reactants that lie apart, so crowding changes them. A rate is the constant times each reactant's coverage, and a landing's is for one site at its dose's pressure. The bonds and the prefactor are rev-vdW-DF2's, and the prefactor goes with the electronic barrier at 300 °C. The lists of fastest steps rank only scissions, chosen transfers and desorption, and not additions or most other reverse steps, which may be faster.", "cycle": {"simulation": "rev-vdW-DF2's at 400 °C", "outcome": "growth, with solid C favoured; the deposit rises steeply with a longer dose of Al(CH3)2Cl, to several layers", "its last cycle's balance for each Sc atom, to two figures, without traces but with side reactions, which an endless supply of gas can make huge": "3.1 [Al(CH3)2Cl]2(g) + 0.6 [ScCl3]2(g) + 11000 Al(CH3)2Cl(g) → Al3Sc(s) + 1.8 Al(s) + 5400 Al(CH3)3(g) + 2.5 AlH(CH3)2(g) + 5400 Al(CH3)Cl2(g) + 0.39 AlCl3(g) + 0.2 ScCl3(g) + 16 AlCl(g) + 0.95 C2H4(g) + 2 C2H2(g) + 3.6 H2(g) + 46 CH3(g)", "route": "One closed route along that cycle's net flows, for one unit of Al3Sc. Others run beside it, so its net reaction needn't be the balance. By rev-vdW-DF2's free energies, about 1e-3 Pa of each by-product would stop it, and the model lets none build up. On balance this route takes up no H2.", "net": {"reaction": "1/2 [ScCl3]2(g) + 9 Al(CH3)2Cl(g) → Al3Sc(s) + 6 Al(CH3)Cl2(g) + 12 CH3(g)", "electronic energy, and free energy at 200, 300 and 400 °C with each gas at 1 bar, in eV": {"rev-vdW-DF2": [22.42, 16.34, 15.3, 14.26], "r²SCAN+rVV10": [20.46, 14.38, 13.34, 12.3], "optB88-vdW": [22.51, 16.43, 15.39, 14.35], "RPBE": [21.1, 15.02, 13.97, 12.94]}, "agreement": "The functionals agree on the sign at 300 °C, where they differ by up to 2.05 eV, or 14% of its mean size.", "by_other_methods": {"about": "Enthalpy at 298 K, partly from measurement. The gases and the solid's free atoms are in each method, in Gaussians, with rev-vdW-DF2's vibrations. The atoms condense by their elements' measured enthalpies of sublimation (CRC Handbook, 2000), and a compound forms from its elements in rev-vdW-DF2. It has no spin–orbit coupling, whose lowering of a heavy atom would put deposition further downhill. No rate or simulation uses it. Against the tabulated enthalpies of 12 reductions of gaseous halides and oxides by H₂, the mean absolute error was 0.46 eV (20% of the mean size) in ωB97M-V, 0.55 (23%) in ωB97M(2) and 0.35 (15%) in CCSD(T). So ωB97M-V missed our pass mark (0.5 eV and 15%). On the 26 reactions by which the slabs' methods were checked, the mean absolute error was 0.72 eV (21% of the mean size) in ωB97M-V, 0.85 (25%) in ωB97M(2) and 0.32 (9.4%) in CCSD(T). On the 3 that burn ligands, the mean absolute error was 1.68 eV (2.7% of the mean size) in ωB97M-V, 1.68 (2.7%) in ωB97M(2) and 0.32 (2.1%) in CCSD(T) (on the 1 that gave a value). No scored case had Rh or Ir.", "enthalpy_at_25_°C_eV": {"CCSD(T)": 21.14, "ωB97M-V": 21.82, "ωB97M(2)": 21.85}}}, "doses": [{"dose": "ScCl3", "sum": "1/2 [ScCl3]2(g) + 6 Al* → Al3Sc(s) + 3 AlCl*", "steps": [{"step": "[ScCl3]2(g) → 2 ScCl3*", "times": "1/2", "rev-vdW-DF2": [-3.95, 0.0, 3.7, 3.6, 3.6], "r²SCAN+rVV10": [-4.1, 0.0, 3.7, 3.6, 3.6], "optB88-vdW": [-4.06, 0.0, 3.7, 3.6, 3.6], "RPBE": [-2.06, 0.0, 3.7, 3.5, 2.4]}, {"step": "ScCl3* → ScCl2* + Cl*", "rev-vdW-DF2": [0.65, 0.69, 5.3, 6.6, 7.5], "r²SCAN+rVV10": [0.67, 0.73, 4.9, 6.2, 7.2], "optB88-vdW": [0.69, 0.72, 5.0, 6.4, 7.3], "RPBE": [0.68, 0.7, 5.2, 6.5, 7.5], "bonds_at_the_saddle": "Sc–Cl 3.60 Å", "log10_prefactor": 12.7}, {"step": "ScCl2* → ScCl* + Cl*", "rev-vdW-DF2": [0.86, 0.86, 3.5, 5.1, 6.2], "r²SCAN+rVV10": [0.91, 0.93, 2.7, 4.5, 5.7], "optB88-vdW": [0.89, 0.89, 3.2, 4.9, 6.0], "RPBE": [0.91, 0.91, 3.0, 4.7, 5.9], "bonds_at_the_saddle": "Sc–Cl 3.76 Å", "log10_prefactor": 12.6}, {"step": "ScCl* → Sc* + Cl*", "rev-vdW-DF2": [0.99, 0.99, 2.1, 3.9, 5.2], "r²SCAN+rVV10": [1.09, 1.1, 0.9, 2.9, 4.3], "optB88-vdW": [1.01, 1.01, 1.8, 3.7, 5.0], "RPBE": [1.07, 1.07, 1.3, 3.3, 4.7], "bonds_at_the_saddle": "Sc–Cl 4.44 Å", "log10_prefactor": 12.6}, {"step": "Al* + Cl* → AlCl*", "times": "3", "rev-vdW-DF2": [0.08, 0.31, 9.5, 10.1, 10.5], "r²SCAN+rVV10": [0.01, 0.44, 8.1, 8.9, 9.5], "optB88-vdW": [0.09, 0.29, 9.7, 10.3, 10.7], "RPBE": [-0.24, 0.25, 10.1, 10.6, 10.9], "bonds_at_the_saddle": "Al–Cl 2.91 Å", "log10_prefactor": 12.8}, {"step": "Sc* → Sc(s)", "reaction_energy_eV": {"rev-vdW-DF2": -0.43, "r²SCAN+rVV10": -0.4, "optB88-vdW": -0.45, "RPBE": -0.41}}, {"step": "1/3 Sc(s) + Al* → 1/3 Al3Sc(s)", "times": "3", "reaction_energy_eV": {"rev-vdW-DF2": -0.69, "r²SCAN+rVV10": -0.7, "optB88-vdW": -0.63, "RPBE": -0.69}}]}, {"dose": "Al(CH3)2Cl", "sum": "9 Al(CH3)2Cl(g) + 3 AlCl* → 6 Al(CH3)Cl2(g) + 6 Al* + 12 CH3(g)", "steps": [{"step": "Al(CH3)2Cl(g) → Al(CH3)2Cl*", "times": "9", "rev-vdW-DF2": [-1.43, 0.0, 4.7, 4.9, 4.8], "r²SCAN+rVV10": [-1.5, 0.0, 4.0, 4.8, 4.8], "optB88-vdW": [-1.48, 0.0, 4.5, 4.9, 4.8], "RPBE": [-0.59, 0.0, 4.9, 4.9, 4.7]}, {"step": "Al(CH3)2Cl* → Al(CH3)2* + Cl*", "times": "6", "note": "Its lowest proposed path had no saddle. Any further barrier is the height of a pose on that path over the lowest one.", "rev-vdW-DF2": [-0.16, 0.09, 11.3, 11.4, 11.5], "r²SCAN+rVV10": [-0.2, 0.1, 11.2, 11.3, 11.4], "optB88-vdW": [-0.12, 0.13, 10.8, 11.0, 11.2], "RPBE": [-0.07, 0.23, 9.8, 10.2, 10.5], "log10_prefactor": 12.2}, {"step": "Al(CH3)2Cl* → Al(CH3)Cl* + CH3*", "times": "3", "rev-vdW-DF2": [-0.13, 0.44, 7.6, 8.4, 8.9], "r²SCAN+rVV10": [-0.2, 0.39, 8.2, 8.9, 9.3], "optB88-vdW": [-0.08, 0.5, 7.0, 7.9, 8.5], "RPBE": [-0.05, 0.58, 6.2, 7.2, 8.0], "bonds_at_the_saddle": "Al–C 2.36 Å", "log10_prefactor": 12.3}, {"step": "Al(CH3)2* → Al(CH3)* + CH3*", "times": "6", "rev-vdW-DF2": [0.06, 0.84, 3.7, 5.2, 6.3], "r²SCAN+rVV10": [-0.02, 0.79, 4.1, 5.6, 6.6], "optB88-vdW": [0.08, 0.87, 3.3, 4.9, 6.0], "RPBE": [0.09, 0.89, 3.2, 4.8, 5.9], "bonds_at_the_saddle": "Al–C 2.23 Å", "log10_prefactor": 12.6}, {"step": "Al(CH3)* → Al* + CH3*", "times": "6", "rev-vdW-DF2": [0.27, 1.21, 1.0, 3.1, 4.7], "r²SCAN+rVV10": [0.29, 1.36, -0.7, 1.8, 3.5], "optB88-vdW": [0.29, 1.19, 1.2, 3.3, 4.8], "RPBE": [0.53, 1.39, -0.9, 1.6, 3.3], "bonds_at_the_saddle": "Al–C 3.01 Å", "log10_prefactor": 13.8}, {"step": "AlCl* + CH3* → Al(CH3)Cl*", "times": "3", "rev-vdW-DF2": [-0.38, 0.75, 4.7, 6.1, 7.0], "r²SCAN+rVV10": [-0.28, 0.86, 3.5, 5.1, 6.2], "optB88-vdW": [-0.42, 0.75, 4.7, 6.1, 7.1], "RPBE": [-0.36, 0.82, 3.9, 5.4, 6.5], "bonds_at_the_saddle": "Al–C 2.57 Å", "log10_prefactor": 12.7}, {"step": "Al(CH3)Cl* + Cl* → Al(CH3)Cl2*", "times": "6", "rev-vdW-DF2": [0.22, 0.27, 9.5, 10.0, 10.3], "r²SCAN+rVV10": [0.25, 0.33, 8.8, 9.4, 9.8], "optB88-vdW": [0.2, 0.26, 9.5, 10.0, 10.4], "RPBE": [0.23, 0.32, 8.9, 9.5, 9.9], "bonds_at_the_saddle": "Al–Cl 2.98 Å", "log10_prefactor": 12.3}, {"step": "Al(CH3)Cl2* → Al(CH3)Cl2(g)", "times": "6", "rev-vdW-DF2": [1.7, 1.7, -0.7, 2.3, 4.3], "r²SCAN+rVV10": [1.76, 1.76, -1.3, 1.7, 3.9], "optB88-vdW": [1.73, 1.73, -1.0, 2.0, 4.1], "RPBE": [0.78, 0.78, 9.1, 10.3, 11.2], "log10_prefactor": 17.2}, {"step": "CH3* → CH3(g)", "times": "12", "rev-vdW-DF2": [2.17, 2.17, -5.7, -1.9, 0.8], "r²SCAN+rVV10": [2.07, 2.07, -4.6, -1.0, 1.6], "optB88-vdW": [2.15, 2.15, -5.4, -1.6, 1.0], "RPBE": [1.66, 1.66, -0.2, 2.7, 4.6], "log10_prefactor": 17.2}]}]}, "competing_reactions": {"fastest_steps_of_each_reactant_and_ligand": {"ScCl3*": [{"step": "ScCl3* → ScCl2* + Cl*", "values": "as above"}, {"step": "ScCl3* + Al* → ScCl2* + AlCl*", "rev-vdW-DF2": [0.73, 0.93, 2.9, 4.6, 5.8], "r²SCAN+rVV10": [0.68, 0.94, 2.7, 4.5, 5.7], "optB88-vdW": [0.78, 0.96, 2.5, 4.3, 5.6], "RPBE": [0.44, 0.73, 5.0, 6.3, 7.3], "bonds_at_the_saddle": "Sc–Cl 4.55 Å, Cl–Al 2.20 Å", "log10_prefactor": 12.8}, {"step": "ScCl3* + Al(CH3)2* → Al(CH3)2Cl* + ScCl2*", "note": "Its top is the highest of several saddles.", "rev-vdW-DF2": [0.81, 1.07, 1.0, 3.0, 4.3], "r²SCAN+rVV10": [0.86, 1.11, 0.6, 2.7, 4.1], "optB88-vdW": [0.8, 1.05, 1.2, 3.1, 4.5], "RPBE": [0.75, 1.14, 0.3, 2.4, 3.9], "bonds_at_the_saddle": "Sc–Cl 4.14 Å, Al–Cl 2.21 Å", "log10_prefactor": 12.4}, {"step": "ScCl3* → ScCl3(g)", "rev-vdW-DF2": [2.97, 2.97, -13.3, -8.0, -4.3], "r²SCAN+rVV10": [3.12, 3.12, -14.9, -9.3, -5.4], "optB88-vdW": [3.06, 3.06, -14.2, -8.7, -4.9], "RPBE": [1.82, 1.82, -1.0, 2.2, 4.4], "log10_prefactor": 18.2}], "Al(CH3)2Cl*": [{"step": "Al(CH3)2Cl* → Al(CH3)2* + Cl*", "values": "as above"}, {"step": "Al(CH3)2Cl* → Al(CH3)Cl* + CH3*", "values": "as above"}, {"step": "Al(CH3)2Cl* → Al(CH3)2Cl(g)", "rev-vdW-DF2": [1.43, 1.43, 2.8, 5.3, 7.0], "r²SCAN+rVV10": [1.5, 1.5, 2.1, 4.7, 6.5], "optB88-vdW": [1.48, 1.48, 2.3, 4.9, 6.6], "RPBE": [0.59, 0.59, 11.8, 12.7, 13.1], "log10_prefactor": 17.9}], "H2*": [{"step": "H2* → H2(g)", "rev-vdW-DF2": [0.28, 0.28, 11.8, 12.1, 12.3], "r²SCAN+rVV10": [0.3, 0.3, 11.5, 11.9, 12.2], "optB88-vdW": [0.27, 0.27, 11.9, 12.2, 12.4], "RPBE": [0.09, 0.09, 13.0, 13.1, 13.1], "log10_prefactor": 14.6}, {"step": "H2* → 2 H*", "note": "Its top is the highest of several saddles.", "rev-vdW-DF2": [-0.59, 0.46, 8.2, 8.9, 9.3], "r²SCAN+rVV10": [-0.71, 0.43, 8.6, 9.2, 9.6], "optB88-vdW": [-0.6, 0.5, 7.8, 8.5, 9.1], "RPBE": [-0.52, 0.52, 7.7, 8.4, 8.9], "bonds_at_the_saddle": "H–H 1.01 Å", "log10_prefactor": 12.9}, {"step": "H2* + Cl* → HCl* + H*", "rev-vdW-DF2": [1.23, 1.35, -1.0, 1.3, 2.9], "r²SCAN+rVV10": [1.2, 1.35, -1.0, 1.3, 2.9], "optB88-vdW": [1.27, 1.4, -1.5, 0.9, 2.5], "RPBE": [1.09, 1.26, 0.0, 2.1, 3.6], "bonds_at_the_saddle": "H–H 1.11 Å, H–Cl 1.50 Å", "log10_prefactor": 13.2}], "CH3*": [{"step": "CH3* → CH2* + H*", "rev-vdW-DF2": [-0.32, 0.99, 3.8, 5.4, 6.5], "r²SCAN+rVV10": [-0.38, 1.02, 3.5, 5.1, 6.3], "optB88-vdW": [-0.34, 1.04, 3.2, 4.9, 6.1], "RPBE": [-0.17, 1.11, 2.5, 4.3, 5.6], "bonds_at_the_saddle": "C–H 1.59 Å", "log10_prefactor": 14.1}, {"step": "CH3* → CH3(g)", "values": "as above"}]}, "the_precursor_alone": {"about": "One dose and purge of the precursor on the clean face at 400 °C, in rev-vdW-DF2's simulation.", "gases_given_off_less_taken_up_per_nm2": {"[ScCl3]2(g)": -1.3, "AlCl(g)": 0.061, "ScCl3(g)": 0.026}, "left_on_each_nm2": {"ScCl3*": 2.5, "Al*": 0.25}, "one_of_its_routes": "[ScCl3]2(g) → 2 ScCl3*", "steps": [{"step": "[ScCl3]2(g) → 2 ScCl3*", "values": "as above"}]}, "by_thermodynamics": {"about": "Each reactant's most favourable overall reaction by itself or with the film, whatever its rate, among the calculated solids and this network's gases, by rev-vdW-DF2's free energy at 300 °C.", "ScCl3": {"reaction": "[ScCl3]2(g) → 2 ScCl3(s)", "electronic energy, and free energy at 200, 300 and 400 °C with each gas at 1 bar, in eV": {"rev-vdW-DF2": [-2.75, -1.5, -1.25, -1.01], "r²SCAN+rVV10": [-3.13, -1.87, -1.63, -1.38], "optB88-vdW": [-3.13, -1.88, -1.63, -1.39], "RPBE": [-0.75, 0.51, 0.75, 1.0]}, "agreement": "The functionals disagree on the sign at 300 °C, where they differ by up to 2.38 eV, or 181% of its mean size."}, "Al(CH3)2Cl": {"reaction": "5/9 Al3Sc(s) + Al(CH3)2Cl(g) → 2/3 Al4C3(s) + 1/3 ScCl3(s) + 2/9 ScH2(s) + 25/9 H2(g)", "electronic energy, and free energy at 200, 300 and 400 °C with each gas at 1 bar, in eV": {"rev-vdW-DF2": [-0.65, -1.58, -1.67, -1.76], "r²SCAN+rVV10": [-0.77, -1.71, -1.79, -1.89], "optB88-vdW": [-0.96, -1.89, -1.98, -2.07], "RPBE": [0.68, -0.25, -0.34, -0.44]}, "agreement": "The functionals agree on the sign at 300 °C, where they differ by up to 1.64 eV, or 113% of its mean size."}, "H2": "none"}, "decomposition_in_the_gas": {"method": "Single points in Gaussian bases in our DFT code, on PBE0-D3(BJ) structures, for the single steps that a search with the learned potential OrbMol-v2 found likeliest. Saddles have transition-state theory's rates, and bonds that break without one a ceiling, from rejoining at every collision. The rates are for 10 Pa of the vapour in 100 Pa of N2, and are forward ones alone, so less is lost where the products rejoin. Surfaces, chains and routes of several steps aren't counted, and can be far faster. Against 5 measured rates of silanes' and aluminium alkyls' eliminations at high pressure, the rates were off by a mean factor of 18.1 in ωB97M-V, 19.8 in PBE0-D3(BJ) and 86.0 in r²SCAN-D4. As free-energy barriers, in ωB97M-V, 8 differences between them of over 0.2 eV (0.68 on average) were 29% off, and 100% had the right sign. So ωB97M-V missed our pass mark (tenfold, with differences under 50% off and 85% right in sign). No transition metal's rate was checked, nor the slowing at low pressure. These rates aren't in the simulation.", "ScCl3": {"fastest_at_400_°C": "ScCl3 → ScCl2 + Cl", "doubts": ["Some of these results are doubtful; see the notes after them."], "log10 of the calculated channels' forward rate per second at 200, 300 and 400 °C": {"ωB97M-V": [-44.1, -33.1, -25.4], "PBE0-D3(BJ)": [-44.3, -33.2, -25.5], "r²SCAN-D4": [-45.4, -34.1, -26.3], "ωB97M(2)": [-45.1, -33.9, -26.1], "CCSD(T)": [-46.0, -34.6, -26.7]}, "notes_on_the_results": {"doubts": ["These are the rates of the route through single ScCl3 alone, and neither the vapour's rate nor a ceiling on it: at 300 °C it's mostly oligomers, which may decompose far faster by themselves.", "The splitting of Sc2Cl6 isn't counted as decomposition. In ωB97M-V, under 0.1% of the formula units in 10 Pa are single ScCl3 at 100 °C, and 5.1% at 400 °C. The total lacks their reactions with each other, and the oligomers' own channels."]}}, "Al(CH3)2Cl": {"fastest_at_400_°C": "Al(CH3)2Cl → Al(CH3)Cl + CH3", "doubts": ["Some of these results are doubtful; see the notes after them."], "log10 of a ceiling on the calculated channels' forward rate per second at 200, 300 and 400 °C": {"ωB97M-V": [-21.8, -14.8, -9.9], "PBE0-D3(BJ)": [-19.4, -12.7, -8.2], "r²SCAN-D4": [-18.0, -11.5, -7.2], "ωB97M(2)": [-21.3, -14.4, -9.6], "CCSD(T)": [-20.6, -13.8, -9.1]}, "notes_on_the_results": {"doubts": ["The splitting of Al2(CH3)4Cl2 isn't counted as decomposition. In ωB97M-V, 0.942% of the formula units in 10 Pa are single Al(CH3)2Cl at 100 °C, and 100% at 400 °C. The total lacks their reactions with each other, and the oligomers' own channels."]}}, "H2": {"fastest_at_400_°C": "H2 → 2 H", "log10 of a ceiling on the calculated channels' forward rate per second at 200, 300 and 400 °C": {"ωB97M-V": [-39.8, -31.6, -25.8], "PBE0-D3(BJ)": [-38.0, -30.1, -24.5], "r²SCAN-D4": [-39.4, -31.3, -25.6], "ωB97M(2)": [-39.8, -31.6, -25.8], "CCSD(T)": [-40.2, -31.9, -26.1]}}}}, "simulated_growth": {"about": "Simulated every 25 °C. Growth is the metal's atoms a nm² in the last cycle, and counts from 0.15. It's unlimited, as in chemical vapour deposition, if it's over 30 or if a dose of the precursor by itself still deposits over a quarter as much after 200 to 1,900 s of it, on the shared steps, which lack any traps or routes that this cycle's add. That deposit may then still be changing, by tenfold or more. What one reactant deposits otherwise is named at about that share, and etching is a net loss of the metal. Such rates assume an endless supply of gas. Self-limited growth needn't be saturated, since the cycle may clear the residues that stop a reactant by itself. A window is where growth is self-limited, the metal's share of the deposit is within 9 at.% of the film's, the precursor doesn't go on depositing with its residues, and no foreign solid is named. One is named only if it's favoured at the end of every dose (in unlimited growth, of the precursor's), among the elements and the incomplete set of compounds, nearly all binary, that were calculated. The face also has to hold over one atom a nm² of each of its foreign elements, even if only in whole ligands, so a solid may be favoured within a window too. Of several, the one that gains most for each of its atoms is named, though another may be more stable. Wherever growth passed those tests as self-limited, up to five cycles were also run with the precursor's dose 100 times as long, and likewise with that of any co-reactant with Al or Zn. The precursor's part of a deposit is its metal, and that co-reactant's is all the rest. Unless that part was then under 4.5 atoms a nm², or under 7.5 times the usual growth, whole runs followed with the dose 10 and 100 times as long, and one that swings gives its mean. A rise from one length to the next is steep if each usual dose's length adds over 0.15 atoms a nm², and over a quarter of the usual growth. Growth doesn't count as self-limited where that part passes 45 atoms a nm² (80 for the precursor on a metal, with a co-reactant of Si or B, or with one of Al or Zn where the precursor alone deposits under 0.15) with or after a steep rise, even if it then levels off. Where the hundredfold dose gave under 45, but over 13.5 and over 22.5 times the usual growth, a dose 1,000 times as long was run too, which counts only if its own rise is steep. All those runs start from the clean face, which a longer dose can poison sooner, so a rise can be missed. The amounts are given up to 400 °C, and not for the further runs. All four functionals put every checked deposition from a halide, a carbonyl or RuO4 too far uphill, by about half of its enthalpy's mean size, so a lack of growth, or etching, may be false even where they agree.", "doubt": "In rev-vdW-DF2 ScCl3's dose is over 10,000 times its vapour pressure at 50 to 350 °C, so it would probably just condense there. The model doesn't let it, so any growth there may be false. Growth counts as self-limited at 450 to 525 °C in rev-vdW-DF2, but may not be saturated, since at up to 100 K less the deposit rises steeply with a longer dose. Near or below the simulated amounts of C*, DFT's layers rebuild the face or react, so their saturation is unsure, and a real face may go on reacting.", "rev-vdW-DF2": {"outcomes": {"50 to 75 °C": "no growth of Al3Sc, with solid ScCl3 favoured", "100 to 350 °C": "no growth of Al3Sc, with solid C favoured", "375 to 400 °C": "growth, with solid C favoured; the deposit rises steeply with a longer dose of Al(CH3)2Cl, to several layers", "425 °C": "growth, off the film's composition, with solid C favoured; the deposit rises steeply with a longer dose of Al(CH3)2Cl, to several layers", "450 to 500 °C": "self-limited growth, off the film's composition, with solid C favoured", "525 to 650 °C": "self-limited growth, with solid C favoured; a dose converts or removes nearly all of the main solid within reach, so the amounts may depend on that assumed depth"}, "°C": [100, 150, 200, 250, 300, 350, 400], "Sc in a cycle": [0, 0, 0, 0, 0.016, 0.053, 1.0], "Al in a cycle": [0, 0.13, 0.55, 0.91, 0.48, 0.16, 5.0], "Sc from the precursor alone": [0, 0, 0, 0, 0, 0, 0], "atoms from Al(CH3)2Cl alone, in one dose after a long exposure of the clean face": [0, 0, 0, 0, 0.033, 0.076, 0.039], "atoms a nm² in a cycle with longer doses of Al(CH3)2Cl": {"375 °C": {"times as long": [1, 10, 100], "Sc": [0.31, 0.42, 0.42], "Al": [1.1, 6.1, 53]}, "400 °C": {"times as long": [1, 10, 100], "Sc": [1.0, 1.2, 1.2], "Al": [5.0, 19, 57]}}, "at_350_°C_where_the_cycles_give_no_growth": {"left_on_each_nm2": {"Al*": 11, "C2*": 3.6, "C*": 2.5}, "most_limiting_step": "CH2CH* + H* → C2H4*, in the dose and purge of H2. Its barrier on the bare face is 0.81 eV. Made ten times faster both ways, it raises the growth a few cycles later from 0.053 to 0.15, the most of 32 tried that pile up no residue. Over the last 20 of 200 more cycles the mean growth is 0.15 with that haste, and 0.053 without."}}, "r²SCAN+rVV10": {"outcomes": {"50 to 100 °C": "no growth of Al3Sc, with solid ScCl3 favoured", "125 °C": "no growth of Al3Sc, with solid C favoured", "150 °C": "no growth of Al3Sc, with solid Al4C3 favoured", "175 °C": "no growth of Al3Sc, with solid C favoured", "200 to 250 °C": "the cycles deposit an excess of the co-reactant's metal, with solid C favoured", "275 to 375 °C": "the cycles deposit an excess of the co-reactant's metal, with solid C favoured; the co-reactant by itself, from the clean face, goes on depositing its own metal", "400 to 500 °C": "the cycles deposit an excess of the co-reactant's metal, off the film's composition, with solid C favoured; the co-reactant by itself, from the clean face, goes on depositing its own metal", "525 to 625 °C": "the cycles deposit an excess of the co-reactant's metal, off the film's composition, with solid C favoured; a dose converts or removes nearly all of the main solid within reach, so the amounts may depend on that assumed depth; the co-reactant by itself, from the clean face, goes on depositing its own metal", "650 °C": "the cycles deposit an excess of the co-reactant's metal, off the film's composition, with solid C favoured; a dose converts or removes nearly all of the main solid within reach, so the amounts may depend on that assumed depth"}, "°C": [100, 150, 200, 250, 300, 350, 400], "Sc in a cycle": [0, 0, 0, 0, 0.01, 0.057, 0.18], "Al in a cycle": [0, 0, 1.2, 1.7, 4.3, 16, 130], "Sc from the precursor alone": [0, 0, 0, 0, 0, 0, 0], "atoms from Al(CH3)2Cl alone, in one dose after a long exposure of the clean face": [0, 0, 0, 0.14, 2.7, 20, 19], "at_175_°C_where_the_cycles_give_no_growth": {"left_on_each_nm2": {"Al*": 14, "CH2*": 5.4, "Al(CH3)*": 2.6, "C2H2*": 1.2}}}, "optB88-vdW": {"outcomes": {"50 to 100 °C": "no growth of Al3Sc, with solid ScCl3 favoured", "125 to 375 °C": "no growth of Al3Sc, with solid C favoured", "400 to 475 °C": "self-limited growth, with solid C favoured", "500 to 650 °C": "self-limited growth, with solid C favoured; a dose converts or removes nearly all of the main solid within reach, so the amounts may depend on that assumed depth"}, "°C": [100, 150, 200, 250, 300, 350, 400], "Sc in a cycle": [0, 0, 0, 0, 0, 0.018, 0.65], "Al in a cycle": [0, 0, 0, 0, 0, 0.054, 2.1], "Sc from the precursor alone": [0, 0, 0, 0, 0, 0, 0], "at_375_°C_where_the_cycles_give_no_growth": {"left_on_each_nm2": {"Al*": 8.6, "C2*": 5.6, "C*": 2.0}, "most_limiting_step": "CH3* → CH3(g), in the dose and purge of Al(CH3)2Cl. Its barrier on the bare face is 2.15 eV. Made ten times faster both ways, it raises the growth a few cycles later from 0.12 to 0.36, the most of 18 tried that pile up no residue. Over the last 20 of 200 more cycles the mean growth is 0.36 with that haste, and 0.12 without."}}, "RPBE": {"outcomes": {"50 °C": "no growth of Al3Sc, with solid ScH2 favoured", "75 °C": "no growth of Al3Sc, with solid ScCl3 favoured", "100 °C": "no growth of Al3Sc, with solid Sc4C3 favoured", "125 to 150 °C": "no growth of Al3Sc, with solid C favoured", "175 to 200 °C": "etching, with solid C favoured", "225 to 650 °C": "etching; a dose converts or removes nearly all of the main solid within reach, so the amounts may depend on that assumed depth"}, "°C": [100, 150, 200, 250, 300, 350, 400], "Sc in a cycle": [-0.016, -0.088, -0.72, -3.8, -3.8, -3.8, -3.8], "Al in a cycle": [-0.049, -0.27, -2.1, -11, -11, -11, -11], "Sc from the precursor alone": [0, 0, 0, 0, 0, 0, 0], "where_the_film_loses_almost_only_Al,_which_can't_last": "50 °C", "at_150_°C_where_the_cycles_give_no_growth": {"left_on_each_nm2": {"CH2*": 7.0, "C2H2*": 1.2, "H*": 0.31, "C2*": 0.16}}}, "rev-vdW-DF2, if every adsorbate crowds every other": {"50 to 75 °C": "no growth of Al3Sc, with solid ScCl3 favoured", "100 to 125 °C": "no growth of Al3Sc", "150 to 250 °C": "no growth of Al3Sc, with solid C favoured", "275 to 475 °C": "etching, with solid C favoured", "500 to 650 °C": "etching, with solid C favoured; a dose converts or removes nearly all of the main solid within reach, so the amounts may depend on that assumed depth"}, "rev-vdW-DF2, if a metal atom can join or leave the film with one halogen, as at a kink": {"50 to 75 °C": "no growth of Al3Sc, with solid ScCl3 favoured", "100 to 250 °C": "no growth of Al3Sc, with solid C favoured", "275 to 350 °C": "self-limited growth, with solid C favoured", "375 to 425 °C": "growth, with solid C favoured; the deposit rises steeply with a longer dose of Al(CH3)2Cl, to several layers", "450 to 525 °C": "self-limited growth, off the film's composition, with solid C favoured", "550 to 650 °C": "self-limited growth, with solid C favoured; a dose converts or removes nearly all of the main solid within reach, so the amounts may depend on that assumed depth"}}, "one_simulated_cycle": {"about": "Cycle 10 of rev-vdW-DF2's simulation at 400 °C, on each nm². Only the largest amounts are given.", "doses": [{"dose": "ScCl3", "gases_given_off_less_taken_up": {"AlCl(g)": 3.1, "[ScCl3]2(g)": -0.62, "ScCl3(g)": 0.2}, "left_after_its_purge": {"Al*": 12, "C2*": 4.5, "C*": 1.9}, "change_in_solids": {"Al(s)": -4.6, "Al3Sc(s)": 1.0}}, {"dose": "Al(CH3)2Cl", "gases_given_off_less_taken_up": {"Al(CH3)2Cl(g)": -11000, "Al(CH3)Cl2(g)": 5600, "Al(CH3)3(g)": 5600, "CH3(g)": 48, "AlCl(g)": 14, "H2(g)": 5.3, "[Al(CH3)2Cl]2(g)": -3.2}, "left_after_its_purge": {"Al*": 14, "C2*": 6.8, "Al(CH3)*": 3.5, "C*": 0.26}, "change_in_solids": {"Al(s)": 3.9}}, {"dose": "H2", "gases_given_off_less_taken_up": {"H2(g)": -1.5, "C2H4(g)": 0.98, "C2H2(g)": 0.88, "Al(CH3)3(g)": 0.83, "AlH(CH3)2(g)": 0.013, "CH4(g)": 0.013, "CH3(g)": 0.0054}, "left_after_its_purge": {"Al*": 14, "C2*": 4.5, "C*": 1.9}, "change_in_solids": {"Al(s)": 2.6}}]}, "simulated_window_up_to_400_°C": {"rev-vdW-DF2": "none", "r²SCAN+rVV10": "none", "optB88-vdW": "none", "RPBE": "none", "agreement": "No functional has one.", "rev-vdW-DF2, if every adsorbate crowds every other": "none", "rev-vdW-DF2, if a metal atom can join or leave the film with one halogen, as at a kink": "none", "self-limited growth, without the window's other conditions": {"rev-vdW-DF2": "none", "r²SCAN+rVV10": "none", "optB88-vdW": "400 °C", "RPBE": "none"}}}